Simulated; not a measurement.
{"formula": "La2Pt", "space_group": "Pnma", "property": "plasma frequency and Fermi velocity", "method": {"name": "r²SCAN", "program": "The DFT code and BoltzTraP2 26.3.1", "known_error": "In our tests on 28 metals, its plasma frequencies missed the measured ones by 13% in the median and were mostly too high, most of all in the magnets Fe and FeSn, at 1.7 and 2.6 times the measured."}, "notes": ["BoltzTraP2 interpolated the bands from 1827 irreducible k-points. The sums over the Fermi surface are at 300 K, without spin–orbit coupling. The plasma frequency is Drude's, unscreened. All electrons are taken to have one mean free path λ, which isn't calculated. Correlations that make electrons heavier are left out."], "values": {"plasma_frequency_eV": 2.84, "rms_fermi_velocity_1e5_m_per_s": 2.99, "resistivity_times_mean_free_path_1e-16_ohm_m2": 19.3, "lowest_plasma_frequency_eV": 2.27, "highest_plasma_frequency_eV": 3.37, "resistivity_times_mean_free_path_along_best_axis_1e-16_ohm_m2": 14.4, "resistivity_times_mean_free_path_along_worst_axis_1e-16_ohm_m2": 30.5}, "structure": {"cell": {"a": 7.406, "b": 5.092, "c": 9.209}, "sites": [["La", "4c", 0.0025, 0.25, 0.1648], ["La", "4c", 0.3562, 0.25, 0.903], ["Pt", "4c", 0.2583, 0.25, 0.5772]], "relaxed_in": "r²SCAN", "starting_structure": "a calculated one from the Open Quantum Materials Database"}, "ground_state": {"method": "r²SCAN", "program": "dft", "energy_above_hull_meV_per_atom": 16, "magnetic_order": "none"}, "notes_on_the_results": {"notes": ["The plasma frequency is 3.37 eV along a, 2.77 along b and 2.27 along c, with a root mean square of 2.84. On their own k-mesh, these sums have 1.00 states per eV and atom at the Fermi level.", "The resistivity times λ is 14.4 × 10⁻¹⁶ Ω m² along a, 18.8 along b and 30.5 along c, with a harmonic mean of 19.3."]}, "run_times": {"this_property": ["r²SCAN single point with band energies, 10 runs (12 atoms, 144 k-points): from 14 s (bands at 48 k-points) to 75 s (bands at 913 k-points) on 16 vCPUs, summing to 6.6 min.", "BoltzTraP2, band interpolation and Boltzmann transport, 5 runs (12 atoms, 10 bands): from 2 s (48 irreducible k-points) to 17 s (1,827 irreducible k-points) on 4 vCPUs (Intel Xeon), summing to 28 s.", "Together these used 1.8 vCPU-hours."]}}